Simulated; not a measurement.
{"formula": "La2Pd6GeB", "space_group": "R-3m", "property": "relaxed structure and formation energy", "method": {"name": "r²SCAN", "program": "dft", "known_error": "On alloys and other crystals with few anions or none in our tests, it missed measured formation enthalpies by 0.05 eV per atom and volumes by 1.5% on average. Its competing phases and elements may have used any of our builds. Put on one zero, their energies agreed within 0.13 meV per atom in nine of ten, but about one magnetic run in fifty ended in another state."}, "notes": ["A learned potential took the relaxation's first steps, and DFT finished it. No distortion of lower symmetry was looked for, except any that an order of spins or orbitals brings, so the crystal may be unstable against one.", "The hull is built from a list of measured and predicted phases of these elements, in the same method. Most of those were relaxed by a learned potential and then loosely by DFT, which in a few left the potential's cell as it was.", "In our tests the cohesive energies of 22 transition metals missed by 0.4 eV per atom on average, and a compound carries its elements' errors in proportion.", "The states at the Fermi level are averaged over about 0.1 eV.", "Our list of phases has no other structure of this formula, so none was compared."], "values": {"formation_energy_eV_per_atom": -0.756, "energy_above_hull_meV_per_atom": 51, "cohesive_energy_eV_per_atom": 5.01, "band_gap_eV": 0.0, "states_at_fermi_level_per_eV_per_atom": 0.68, "unenhanced_sommerfeld_coefficient_mJ_per_K2_per_mol_of_atoms": 1.6, "density_g_per_cm3": 9.01, "volume_Å3_per_atom": 18.43, "magnetic_order": "none", "dimensions_of_bonding": 3, "is_polar": false, "nearest_neighbours_Å": {"Pd–B": 2.09, "Pd–Ge": 2.57, "La–Pd": 3.01}, "neighbours": {"La": "12 Pd (6 at 3.01, 3 at 3.55 and 3 at 3.65 Å), 3 Ge at 3.52 Å, 3 B at 3.92 Å and 3 La at 4.03 Å [1 more B at 4.33 Å]", "Pd": "1 B at 2.09 Å, 1 Ge at 2.57 Å, 6 Pd (2 at 2.83 and 4 at 2.95 Å) and 4 La (2 at 3.01, 1 at 3.55 and 1 at 3.65 Å)", "Ge": "6 Pd at 2.57 Å and 6 La at 3.52 Å [distorted icosahedron]", "B": "6 Pd at 2.09 Å [BPd₆ octahedron]"}, "lowest_mixture_of_other_formulas": [{"formula": "La4Pd12Ge", "space_group": "Im-3m", "share_of_atoms": 0.526, "formation_energy_eV_per_atom": -0.857, "structure_is_by_analogy": true}, {"formula": "LaPd4Ge", "space_group": "Cmmm", "share_of_atoms": 0.3, "formation_energy_eV_per_atom": -0.785, "structure_is_by_analogy": true}, {"formula": "LaB6", "space_group": "Pm-3m", "share_of_atoms": 0.117, "formation_energy_eV_per_atom": -0.628, "structure_is_from": "the Materials Project"}, {"formula": "LaPd3Ge2", "space_group": "C2/m", "share_of_atoms": 0.057, "formation_energy_eV_per_atom": -0.835, "structure_is_from": "Alexandria"}], "energy_above_that_mixture_meV_per_atom": 51}, "structure": {"cell": {"a": 5.774, "c": 19.153}, "sites": [["La", "6c", 0, 0, 0.2742], ["Pd", "18h", 0.1631, 0.8369, 0.1037], ["Ge", "3a", 0, 0, 0], ["B", "3b", 0, 0, 0.5]], "relaxed_in": "r²SCAN", "before_relaxation": {"source": "a calculated one from the Alexandria database", "space_group": "R-3m", "cell": {"a": 5.827, "c": 19.17}, "sites": [["La", "6c", 0, 0, 0.2754], ["Pd", "18h", 0.1629, 0.8371, 0.1036], ["Ge", "3a", 0, 0, 0], ["B", "3b", 0, 0, 0.5]]}}, "notes_on_the_results": {"notes": ["The formation energy is relative to double hcp La, fcc Pd (ferromagnetic in r²SCAN, unlike the real metal; the moments lower that metal by about 10 meV per Pd atom), diamond Ge and α-rhombohedral B.", "No lower state came from starting with parallel spins."]}, "run_times": {"relaxation_and_ground_state": ["The learned potential PET-MAD, first guess at the structure, which DFT may not use (10 atoms): 14 s on 4 vCPUs (AMD EPYC).", "r²SCAN single point, 5 runs (10 atoms): from 9 s (196 k-points, light settings) to 22 s (675 k-points) on 4 vCPUs (AMD EPYC), summing to 78 s.", "r²SCAN relaxation (10 atoms, 200 k-points, 6 steps): 9 s on 16 vCPUs (AMD EPYC).", "r²SCAN single point with band energies (10 atoms, 245 k-points, bands at 154 k-points): 11 s on 16 vCPUs (AMD EPYC).", "Together these used 11 vCPU-minutes."]}}